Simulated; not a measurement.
{"formula": "IrZnGe2", "space_group": "Cmcm", "property": "optical response and colour of a metal", "method": {"name": "r²SCAN", "program": "dft", "known_error": "In our tests on 21 metals, its reflectance near 633 nm missed the measured one by 4 percentage points in the median, but by 19 to 28 in copper, TiN and AuAl₂, and in an earlier test by 38 in VN."}, "notes": ["The spectrum is that of independent particles, without local fields or spin–orbit coupling. The free electrons' damping isn't calculated, but taken as 0.1 eV. The transitions between bands are smeared by 0.1 eV, and their lifetimes, which would smooth peaks and dips, are left out.", "A reflectance is a flat surface's at normal incidence, and the colour is that of its mirror reflection in daylight. They and ε are means over polarisations. The film is free-standing and has that mean ε, and the sunlight is AM1.5G. The sphere is far smaller than the wavelength, and a value for a range is a mean over photon energy. The dip is the lowest clear local minimum from 390 to 750 nm, and its place is only rough.", "The lowest plasmon is taken as the first energy at which ε₁ rises through zero with an ε₂ under 2, or under 5 if that zero is sharp. The strongest peak of energy loss can lie far higher. Over 8 eV ε₁ often grazes zero, so the plasmon can be many eV wide, and another zero could have counted. Its energy hasn't been tested against measurement."], "structure": {"cell": {"a": 3.759, "b": 8.916, "c": 7.646}, "sites": [["Ir", "4c", 0, 0.2133, 0.25], ["Zn", "4c", 0, 0.9271, 0.25], ["Ge", "8f", 0, 0.362, 0.5407]], "relaxed_in": "r²SCAN", "starting_structure": "a calculated one from the Alexandria database"}, "values": {"unscreened_plasma_energy_of_free_electrons_eV": 4.36, "least_unscreened_plasma_energy_over_polarisations_eV": 3.3, "polarisation_of_plasmon_and_onset": "along a", "lowest_plasmon_eV": 18.76, "interband_onset_eV": null, "reflectance_percent": {"450 nm": 46, "550 nm": 50, "633 nm": 48, "650 nm": 48}, "permittivity_at_633_nm": {"ε1": 10, "ε2": 19}, "dip_in_reflectance": {"wavelength_nm": 460, "reflectance_percent": 46}, "interband_ε2": {"0.5 eV": 20, "0.75 eV": 16, "1 eV": 23, "1.25 eV": 24, "1.5 eV": 17, "2 eV": 19, "3 eV": 18, "5 eV": 13}, "colour_CIELAB": {"L*": 76, "a*": -2, "b*": 3, "C*": 4}, "sunlight_absorbed_by_an_opaque_piece_percent": 48, "daylight_through_a_10_nm_film_percent": 22, "width_of_hyperbolic_range_eV": 0.0, "absorption_of_a_small_sphere_in_water_um2_per_um3": {"400 to 700 nm": 11, "700 to 1350 nm": 4.9}, "mean_interband_ε2_from_800_to_2500_nm": 20}, "ground_state": {"method": "r²SCAN", "program": "dft", "energy_above_hull_meV_per_atom": 45, "magnetic_order": "none"}, "notes_on_the_results": {"notes": ["The free electrons' plasma energy is 4.36 eV (4.9 along a, 3.3 along b and 4.7 along c). The plasmon is given for light polarised along a, where the crystal conducts best. That polarisation's ε₁ first rises through zero at 0.89 eV, but with an ε₂ of 17 that is too damped to count as a plasmon. The lowest zero that is sharp, or has little loss, is the plasmon at 18.76 eV.", "Up to 8 eV, the mean ε₂ of the transitions between bands has local peaks of 26 at 1.2 eV and 21 at 2.2 eV. For light polarised along a, the ε₂ of the transitions between bands is already over 1 at 0.3 eV, the lowest energy that is looked at, so no onset is given. A clear window, in which it stays under 1 just above the plasmon, is looked for only where the plasmon lies under 5 eV.", "At 633 nm, depending on the polarisation, it reflects 51% along a, 50% along b and 43% along c, a contrast of 8 points.", "The absorption of a small sphere of it in water has no strong, clear peak between 0.5 and 5 eV, but rises to 42 μm² per μm³ by 5 eV. The sphere's plasmon needs ε₁ near −3.5 and a small ε₂.", "From 3.73 eV to 4.77 eV, ε₁ is negative for one polarisation and positive for another, and that is the widest of several such stretches. But to count as hyperbolic it has to be larger in size than ε₂ in both, and no such range is 0.05 eV wide. Within that stretch it comes nearest at 4.37 eV, where ε is −2.6 + 15i along a, −0.82 + 14i along b and 3.0 + 17i along c."]}, "run_times": {"this_property": ["r²SCAN single point with independent-particle optics (8 atoms, 480 k-points, 240-point k-mesh for the optics, 107 bands, k·p interpolation between the k-points): 86 s on 4 vCPUs (AMD EPYC)."]}}